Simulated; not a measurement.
{"material": "amorphous Ni₅₅Zr₂₆N₁₀W₉", "nominal_atomic_percent": {"N": 10.0, "Ni": 55.0, "W": 9.0, "Zr": 26.0}, "how_its_cells_were_made": "The learned potential PET-MAD-S 1.6 cooled 6 melts of about 100 atoms (starting temperature 3500 to 4200 K) at 77 to 92 K/ps, with its pressure corrected to DFT's, to 45% of their starting temperature, and then to 300 K in a few ps. VASP, in r²SCAN at one k-point, without spin, then relaxed each glass's atoms and volume at 0 K. Springs keep nitrogen atoms from pairing while a cell is hot, so a real melt might lose that nitrogen as gas. So fast a quench leaves more disorder than a real glass has, and the composition may really crystallise or unmix.", "cells": 6, "density": {"method": "The volume that VASP's r²SCAN gave after the learned potential's quench.", "known_error": "Against 31 measured amorphous metals it was 3% high on average, and its root-mean-square error in a change was 9%.", "g_per_cm3": 9.03}, "resistivity": {"method": "Calculated by the Kubo–Greenwood formula, in r²SCAN without spin, by our plane-wave PAW DFT code, at 500 eV on a shifted 3×3×3 mesh. The formula's delta function is broadened to a half-width of 0.1 eV at 1/e of its height. The cells' conductivities are averaged over the axes and then over the cells. The structure is VASP's relaxed one, with no thermal motion, so the temperature enters only by the Fermi function. Spin–orbit coupling, localisation beyond the cell, and a real sample's impurities, voids and surfaces are left out.", "known_error": "It narrowly missed our bar on 93 measured amorphous metals with under 40% of Mn, Fe and Co. It was about 10% low on average, and the root-mean-square error of the logarithm was 26% (32% among films), against 53% for one constant. By a split made afterwards, the 71 that are based on transition metals give 21% against 28%, with 83% of clearly different pairs in the right order, where our bar is 85%. All ten that measure over 300 µΩ cm came out at 0.4 to 0.7 of that. Only one of the 93 held nitrogen, and none was a boride or phosphide of an early transition metal.", "numerical_tests": "In tests on other cells, a 4×4×4 mesh moved seven resistivities by −2 to +7%. In PBEsol, 200 atoms moved three glasses' by about 1%, and raised a better conductor's by 19%. Our own sum on VASP's matrix elements agreed within 3% in three cells, in r²SCAN and PBEsol.", "cautions": ["Some of these results are doubtful; see the notes after them."], "at_300_k_microohm_cm": 200.0, "its_standard_error_over_the_cells": 6.0, "by_cell_microohm_cm": {"1": 191.0, "2": 187.0, "3": 186.0, "4": 221.0, "5": 206.0, "6": 211.0}, "at_other_broadenings_microohm_cm": {"0.05 eV": 208.0, "0.2 eV": 193.0, "0.4 eV": 184.0}, "notes_on_the_results": {"cautions": ["In cells 4 and 6, the program found no broadening at which the conductivity is level at 300 K.", "Among the checked alloys that were calculated at 100 to 200 µΩ cm, one constant did as well as this method (22%), so a small difference from another such alloy may not be real."]}}, "thermal_conductivity": {"method": "The electrons' part is from the same Kubo–Greenwood sums, in r²SCAN without spin, by our plane-wave PAW DFT code. The vibrations' part is by the harmonic theory of Allen and Feldman, in r²SCAN without spin, by our plane-wave PAW DFT code. That relaxed the atoms of cells 1 and 2 again, and found the force constants by perturbation theory, at 500 eV and Γ with the levels smeared by 0.2 eV. They were interpolated to 4×4×4 wavevectors, and the theory's delta function was given a standard deviation of 0.59 meV. The structure is frozen at every temperature. Anharmonicity and the long free paths of sound waves are left out.", "known_error": "It failed our check on 17 totals from laboratories, with a root-mean-square error of the logarithm of 44%, against 42% for a guess from one resistivity for all. Without one paper's three Fe–Sn films, whose values are indirect, those are 27 and 39%. By a split made afterwards, the seven non-magnetic ones, all bulk glasses of Zr or Pd, give 9 and 15%, but are too few to judge by. The electrons' part has the resistivity's error. In five non-magnetic glasses the vibrations' part was 0.4 to 0.8 of what the measured total leaves after the Wiedemann–Franz law. Only room temperature was compared.", "total_at_300_k_w_per_m_k": 4.36, "electrons_part_at_300_k_w_per_m_k": 3.72, "their_lorenz_number_v2_per_k2": 2.48e-08, "vibrations_part_at_300_k_w_per_m_k": 0.64, "total_by_temperature_w_per_m_k": {"100 K": 1.7, "150 K": 2.4, "200 K": 3.07, "250 K": 3.72, "300 K": 4.36, "400 K": 5.66, "500 K": 6.96, "600 K": 8.28}}, "thermopower": {"method": "The same Kubo–Greenwood sums, in r²SCAN without spin, by our plane-wave PAW DFT code.", "known_error": "It isn't converged in the mesh or the broadening, and halving or doubling that flipped its sign in about a third of 270 alloys. In three papers' nine glasses, eight of them based on Ca or Ga, its sign was right, and its root-mean-square error was 4 µV/K, against 6 for guessing zero. It didn't follow their changes with composition.", "at_300_k_microvolt_per_k": -0.4, "its_standard_error_over_the_cells": 1.0, "at_other_broadenings_microvolt_per_k": {"0.05 eV": -3.2, "0.2 eV": -0.4}}, "density_of_states": {"method": "Our sums over the same levels, in r²SCAN without spin, by our plane-wave PAW DFT code, each broadened by exp(−x²/s²) with s = 0.15 eV, and counting both spins.", "known_error": "It wasn't checked against measurements. A measured Sommerfeld coefficient is larger than the bare one, by the electrons' coupling to vibrations and spins.", "at_the_fermi_level_per_ev_and_atom": 0.67, "bare_sommerfeld_coefficient_mj_per_k2_and_mole_of_atoms": 1.6, "by_depth_below_the_fermi_level_per_ev_and_atom": {"0.5 eV": 0.94, "1 eV": 1.55, "1.5 eV": 1.88, "2 eV": 1.86, "2.5 eV": 1.88, "3 eV": 1.71, "3.5 eV": 1.27, "4 eV": 0.83, "4.5 eV": 0.63, "5 eV": 0.54, "5.5 eV": 0.43, "6 eV": 0.34, "6.5 eV": 0.27, "7 eV": 0.13, "7.5 eV": 0.09, "8 eV": 0.04}}, "thermodynamics": {"method": "Our harmonic sums over the modes of cells 1 and 2, in r²SCAN without spin, by our plane-wave PAW DFT code, at constant volume and with no part for electrons or spins.", "known_error": "They weren't checked against measurements. They leave out anharmonicity, expansion, the glass transition and the configurational entropy.", "heat_capacity_j_per_g_k": {"100 K": 0.193, "150 K": 0.25, "200 K": 0.28, "250 K": 0.297, "300 K": 0.308, "400 K": 0.32, "500 K": 0.326, "600 K": 0.329}, "vibrational_entropy_at_300_k_j_per_k_and_mole_of_atoms": 31.4, "zero_point_energy_mev_per_atom": 36.9}, "run_times": ["r²SCAN ground state and Kubo–Greenwood sums in our DFT code, 6 runs (100 atoms): 260 to 295 s each on 16 vCPUs (AMD EPYC).", "r²SCAN relaxation, perturbation theory and Allen–Feldman sums in our DFT code, 2 runs (100 atoms): 752 to 870 s each on 16 vCPUs (AMD EPYC)."]}